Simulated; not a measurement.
{"formula": "Mg2Rh5GeSi2", "space_group": "P4/mbm", "property": "plasma frequency and Fermi velocity", "method": {"name": "r²SCAN", "program": "The DFT code and BoltzTraP2 26.3.1", "known_error": "In our tests on 28 metals, its plasma frequencies missed the measured ones by 13% in the median and were mostly too high, most of all in the magnets Fe and FeSn, at 1.7 and 2.6 times the measured."}, "notes": ["BoltzTraP2 interpolated the bands from 3304 irreducible k-points. The sums over the Fermi surface are at 300 K, without spin–orbit coupling. The plasma frequency is Drude's, unscreened. All electrons are taken to have one mean free path λ, which isn't calculated. Correlations that make electrons heavier are left out."], "values": {"plasma_frequency_eV": 3.34, "rms_fermi_velocity_1e5_m_per_s": 4.98, "resistivity_times_mean_free_path_1e-16_ohm_m2": 23.3, "lowest_plasma_frequency_eV": 2.18, "highest_plasma_frequency_eV": 4.9, "resistivity_times_mean_free_path_along_best_axis_1e-16_ohm_m2": 11.4, "resistivity_times_mean_free_path_along_worst_axis_1e-16_ohm_m2": 48.8}, "structure": {"cell": {"a": 9.402, "c": 3.295}, "sites": [["Mg", "4g", 0.1705, 0.6705, 0], ["Rh", "2c", 0, 0.5, 0.5], ["Rh", "8j", 0.0741, 0.2029, 0.5], ["Ge", "2a", 0, 0, 0], ["Si", "4g", 0.3707, 0.8707, 0]], "relaxed_in": "r²SCAN", "starting_structure": "a calculated one from the Alexandria database"}, "ground_state": {"method": "r²SCAN", "program": "dft", "energy_above_hull_meV_per_atom": 20, "magnetic_order": "none"}, "notes_on_the_results": {"notes": ["The plasma frequency is 2.18 eV in the ab plane and 4.90 along c, with a root mean square of 3.34. On their own k-mesh, these sums have 0.25 states per eV and atom at the Fermi level.", "The resistivity times λ is 48.8 × 10⁻¹⁶ Ω m² in the ab plane and 11.4 along c, with a harmonic mean of 23.3."]}, "run_times": {"this_property": ["r²SCAN single point with band energies, 16 runs (20 atoms, 144 k-points): from 7 s (bands at 40 k-points) to 66 s (bands at 661 k-points) on 16 vCPUs, summing to 9.7 min.", "BoltzTraP2, band interpolation and Boltzmann transport, 5 runs (20 atoms): from 3 s (9 bands, 40 irreducible k-points) to 15 s (12 bands, 1,252 irreducible k-points) on 4 vCPUs (Intel Xeon), summing to 31 s.", "BoltzTraP2, band interpolation and Boltzmann transport (20 atoms, 12 bands, 3,304 irreducible k-points): 53 s on 32 vCPUs (Intel Xeon).", "Together these used 3.1 vCPU-hours."]}}